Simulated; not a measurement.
{"formula": "As2Se3", "space_group": "P2_1/c", "property": "shifts of the vibrations at Γ with pressure", "method": {"name": "harmonic modes at Γ, from force constants by displacements in r²SCAN+rVV10, in cells with 2% less and more volume, with the shape and atoms relaxed", "program": "The DFT code, with our own scripts for the modes and their slopes", "known_error": "In our tests on 14 insulators without moments, half of 62 measured slopes, all under 10 cm⁻¹ per GPa, were met within 0.4, and nine in ten within 1.1."}, "notes": ["A Grüneisen parameter is −d ln ν/d ln V, and a slope is that times the frequency over the bulk modulus, both at zero pressure and 0 K.", "Under 50 cm⁻¹ neither a Grüneisen parameter nor a slope counts as a value, since a small error in the forces can change them much.", "In our tests, two codes' Grüneisen parameters differed by up to 0.15 for lines above 170 cm⁻¹, and mostly by up to 0.4 for those from 90 to 150, and none under 90 was compared. For a line near 90 cm⁻¹ that pressure softens fast, they were −5.9 and −4.4.", "Polar modes are taken at their transverse frequencies.", "The cell's angles change too, so the axes' changes needn't add up to the volume's.", "The remaining notes are on the crystal's structure and ground state.", "The gap in r²SCAN+rVV10 is typically 20 to 30% too narrow, by our tests."], "values": {"highest_mode_slope_cm-1_per_GPa": -0.8, "highest_mode_gruneisen_parameter": -0.05, "least_gruneisen_parameter_of_modes_from_50_cm-1": -0.29, "modes": [{"frequency_cm-1": 20, "symmetry": "Ag", "allowed_in": "Raman", "gruneisen_parameter": null, "slope_cm-1_per_GPa": null, "kinetic_energy_and_motion": "Se 62%, As 38%"}, {"frequency_cm-1": 30, "symmetry": "Ag", "allowed_in": "Raman", "gruneisen_parameter": null, "slope_cm-1_per_GPa": null, "kinetic_energy_and_motion": "Se 61%, As 39%"}, {"frequency_cm-1": 37, "symmetry": "Bu", "allowed_in": "infrared", "gruneisen_parameter": null, "slope_cm-1_per_GPa": null, "kinetic_energy_and_motion": "Se 70%, As 30%"}, {"frequency_cm-1": 48, "symmetry": "Au", "allowed_in": "infrared", "gruneisen_parameter": null, "slope_cm-1_per_GPa": null, "kinetic_energy_and_motion": "Se 71%, As 29%"}, {"frequency_cm-1": 48, "symmetry": "Ag", "allowed_in": "Raman", "gruneisen_parameter": null, "slope_cm-1_per_GPa": null, "kinetic_energy_and_motion": "Se 64%, As 36%"}, {"frequency_cm-1": 49, "symmetry": "Bg", "allowed_in": "Raman", "gruneisen_parameter": null, "slope_cm-1_per_GPa": null, "kinetic_energy_and_motion": "Se 69%, As 31%"}, {"frequency_cm-1": 51, "symmetry": "Bu", "allowed_in": "infrared", "gruneisen_parameter": 2.2, "slope_cm-1_per_GPa": 6.8, "kinetic_energy_and_motion": "Se 59%, As 41%"}, {"frequency_cm-1": 51, "symmetry": "Ag", "allowed_in": "Raman", "gruneisen_parameter": 2.2, "slope_cm-1_per_GPa": 7.1, "kinetic_energy_and_motion": "Se 61%, As 39%"}, {"frequency_cm-1": 54, "symmetry": "Bg", "allowed_in": "Raman", "gruneisen_parameter": 3.7, "slope_cm-1_per_GPa": 12.1, "kinetic_energy_and_motion": "Se 59%, As 41%"}, {"frequency_cm-1": 72, "symmetry": "Au", "allowed_in": "infrared", "gruneisen_parameter": 0.7, "slope_cm-1_per_GPa": 2.8, "kinetic_energy_and_motion": "Se 59%, As 41%"}, {"frequency_cm-1": 73, "symmetry": "Bg", "allowed_in": "Raman", "gruneisen_parameter": 0.8, "slope_cm-1_per_GPa": 3.4, "kinetic_energy_and_motion": "Se 60%, As 40%"}, {"frequency_cm-1": 74, "symmetry": "Au", "allowed_in": "infrared", "gruneisen_parameter": 0.6, "slope_cm-1_per_GPa": 2.8, "kinetic_energy_and_motion": "Se 56%, As 44%"}, {"frequency_cm-1": 76, "symmetry": "Bg", "allowed_in": "Raman", "gruneisen_parameter": 0.8, "slope_cm-1_per_GPa": 3.9, "kinetic_energy_and_motion": "Se 60%, As 40%"}, {"frequency_cm-1": 87, "symmetry": "Ag", "allowed_in": "Raman", "gruneisen_parameter": 1.0, "slope_cm-1_per_GPa": 5.1, "kinetic_energy_and_motion": "Se 77%, As 23%"}, {"frequency_cm-1": 89, "symmetry": "Bg", "allowed_in": "Raman", "gruneisen_parameter": 1.1, "slope_cm-1_per_GPa": 6.2, "kinetic_energy_and_motion": "Se 92%"}, {"frequency_cm-1": 90, "symmetry": "Bu", "allowed_in": "infrared", "gruneisen_parameter": 1.0, "slope_cm-1_per_GPa": 5.6, "kinetic_energy_and_motion": "Se 79%, As 21%"}, {"frequency_cm-1": 94, "symmetry": "Au", "allowed_in": "infrared", "gruneisen_parameter": 1.2, "slope_cm-1_per_GPa": 7.0, "kinetic_energy_and_motion": "Se 92%"}, {"frequency_cm-1": 100, "symmetry": "Au", "allowed_in": "infrared", "gruneisen_parameter": 0.2, "slope_cm-1_per_GPa": 1.2, "kinetic_energy_and_motion": "Se 63%, As 37%"}, {"frequency_cm-1": 103, "symmetry": "Bg", "allowed_in": "Raman", "gruneisen_parameter": 0.2, "slope_cm-1_per_GPa": 1.4, "kinetic_energy_and_motion": "Se 63%, As 37%"}, {"frequency_cm-1": 104, "symmetry": "Ag", "allowed_in": "Raman", "gruneisen_parameter": 0.8, "slope_cm-1_per_GPa": 5.3, "kinetic_energy_and_motion": "Se 85%, As 15%"}, {"frequency_cm-1": 105, "symmetry": "Bu", "allowed_in": "infrared", "gruneisen_parameter": 0.3, "slope_cm-1_per_GPa": 2.0, "kinetic_energy_and_motion": "Se 82%, As 18%"}, {"frequency_cm-1": 106, "symmetry": "Bu", "allowed_in": "infrared", "gruneisen_parameter": 0.7, "slope_cm-1_per_GPa": 4.4, "kinetic_energy_and_motion": "Se 84%, As 16%"}, {"frequency_cm-1": 107, "symmetry": "Au", "allowed_in": "infrared", "gruneisen_parameter": 0.5, "slope_cm-1_per_GPa": 3.2, "kinetic_energy_and_motion": "Se 74%, As 26%"}, {"frequency_cm-1": 109, "symmetry": "Ag", "allowed_in": "Raman", "gruneisen_parameter": 0.2, "slope_cm-1_per_GPa": 1.4, "kinetic_energy_and_motion": "Se 85%, As 15%"}, {"frequency_cm-1": 111, "symmetry": "Bg", "allowed_in": "Raman", "gruneisen_parameter": 0.6, "slope_cm-1_per_GPa": 4.2, "kinetic_energy_and_motion": "Se 77%, As 23%"}, {"frequency_cm-1": 118, "symmetry": "Bg", "allowed_in": "Raman", "gruneisen_parameter": 0.0, "slope_cm-1_per_GPa": 0.3, "kinetic_energy_and_motion": "Se 68%, As 32%"}, {"frequency_cm-1": 121, "symmetry": "Au", "allowed_in": "infrared", "gruneisen_parameter": 0.1, "slope_cm-1_per_GPa": 0.7, "kinetic_energy_and_motion": "Se 71%, As 29%"}, {"frequency_cm-1": 127, "symmetry": "Au", "allowed_in": "infrared", "gruneisen_parameter": 0.1, "slope_cm-1_per_GPa": 0.5, "kinetic_energy_and_motion": "Se 55%, As 45%"}, {"frequency_cm-1": 130, "symmetry": "Bu", "allowed_in": "infrared", "gruneisen_parameter": -0.1, "slope_cm-1_per_GPa": -0.9, "kinetic_energy_and_motion": "As 57%, Se 43%"}, {"frequency_cm-1": 132, "symmetry": "Ag", "allowed_in": "Raman", "gruneisen_parameter": -0.1, "slope_cm-1_per_GPa": -0.4, "kinetic_energy_and_motion": "As 55%, Se 45%"}, {"frequency_cm-1": 136, "symmetry": "Bg", "allowed_in": "Raman", "gruneisen_parameter": 0.2, "slope_cm-1_per_GPa": 2.0, "kinetic_energy_and_motion": "Se 56%, As 44%"}, {"frequency_cm-1": 143, "symmetry": "Bu", "allowed_in": "infrared", "gruneisen_parameter": 0.2, "slope_cm-1_per_GPa": 1.7, "kinetic_energy_and_motion": "Se 68%, As 32%"}, {"frequency_cm-1": 146, "symmetry": "Ag", "allowed_in": "Raman", "gruneisen_parameter": 0.2, "slope_cm-1_per_GPa": 1.6, "kinetic_energy_and_motion": "Se 63%, As 37%"}, {"frequency_cm-1": 197, "symmetry": "Bu", "allowed_in": "infrared", "gruneisen_parameter": -0.29, "slope_cm-1_per_GPa": -3.5, "kinetic_energy_and_motion": "Se 52%, As 48%; stretches As–Se"}, {"frequency_cm-1": 197, "symmetry": "Au", "allowed_in": "infrared", "gruneisen_parameter": -0.19, "slope_cm-1_per_GPa": -2.3, "kinetic_energy_and_motion": "Se 59%, As 41%; stretches As–Se"}, {"frequency_cm-1": 197, "symmetry": "Ag", "allowed_in": "Raman", "gruneisen_parameter": -0.27, "slope_cm-1_per_GPa": -3.3, "kinetic_energy_and_motion": "Se 51%, As 49%; stretches As–Se"}, {"frequency_cm-1": 200, "symmetry": "Bg", "allowed_in": "Raman", "gruneisen_parameter": -0.13, "slope_cm-1_per_GPa": -1.6, "kinetic_energy_and_motion": "Se 58%, As 42%; stretches As–Se"}, {"frequency_cm-1": 214, "symmetry": "Ag", "allowed_in": "Raman", "gruneisen_parameter": -0.03, "slope_cm-1_per_GPa": -0.4, "kinetic_energy_and_motion": "As 52%, Se 48%; stretches As–Se"}, {"frequency_cm-1": 215, "symmetry": "Bu", "allowed_in": "infrared", "gruneisen_parameter": -0.04, "slope_cm-1_per_GPa": -0.5, "kinetic_energy_and_motion": "As 52%, Se 48%; stretches As–Se"}, {"frequency_cm-1": 220, "symmetry": "Bg", "allowed_in": "Raman", "gruneisen_parameter": -0.1, "slope_cm-1_per_GPa": -1.3, "kinetic_energy_and_motion": "As 54%, Se 46%; stretches As–Se"}, {"frequency_cm-1": 223, "symmetry": "Au", "allowed_in": "infrared", "gruneisen_parameter": -0.05, "slope_cm-1_per_GPa": -0.6, "kinetic_energy_and_motion": "As 56%, Se 44%; stretches As–Se"}, {"frequency_cm-1": 227, "symmetry": "Bu", "allowed_in": "infrared", "gruneisen_parameter": -0.07, "slope_cm-1_per_GPa": -1.0, "kinetic_energy_and_motion": "Se 56%, As 44%; stretches As–Se"}, {"frequency_cm-1": 230, "symmetry": "Ag", "allowed_in": "Raman", "gruneisen_parameter": 0.02, "slope_cm-1_per_GPa": 0.3, "kinetic_energy_and_motion": "Se 60%, As 40%; stretches As–Se"}, {"frequency_cm-1": 232, "symmetry": "Au", "allowed_in": "infrared", "gruneisen_parameter": -0.2, "slope_cm-1_per_GPa": -2.8, "kinetic_energy_and_motion": "Se 51%, As 49%; stretches As–Se"}, {"frequency_cm-1": 236, "symmetry": "Bg", "allowed_in": "Raman", "gruneisen_parameter": -0.16, "slope_cm-1_per_GPa": -2.4, "kinetic_energy_and_motion": "As 51%, Se 49%; stretches As–Se"}, {"frequency_cm-1": 245, "symmetry": "Au", "allowed_in": "infrared", "gruneisen_parameter": 0.14, "slope_cm-1_per_GPa": 2.1, "kinetic_energy_and_motion": "Se 52%, As 48%; stretches As–Se"}, {"frequency_cm-1": 247, "symmetry": "Bg", "allowed_in": "Raman", "gruneisen_parameter": 0.17, "slope_cm-1_per_GPa": 2.6, "kinetic_energy_and_motion": "As 51%, Se 49%; stretches As–Se"}, {"frequency_cm-1": 248, "symmetry": "Ag", "allowed_in": "Raman", "gruneisen_parameter": 0.11, "slope_cm-1_per_GPa": 1.6, "kinetic_energy_and_motion": "As 56%, Se 44%; stretches As–Se"}, {"frequency_cm-1": 250, "symmetry": "Au", "allowed_in": "infrared", "gruneisen_parameter": 0.14, "slope_cm-1_per_GPa": 2.1, "kinetic_energy_and_motion": "As 51%, Se 49%; stretches As–Se"}, {"frequency_cm-1": 250, "symmetry": "Bg", "allowed_in": "Raman", "gruneisen_parameter": 0.11, "slope_cm-1_per_GPa": 1.7, "kinetic_energy_and_motion": "Se 50%, As 50%; stretches As–Se"}, {"frequency_cm-1": 250, "symmetry": "Ag", "allowed_in": "Raman", "gruneisen_parameter": -0.07, "slope_cm-1_per_GPa": -1.0, "kinetic_energy_and_motion": "Se 50%, As 50%; stretches As–Se"}, {"frequency_cm-1": 251, "symmetry": "Bu", "allowed_in": "infrared", "gruneisen_parameter": 0.02, "slope_cm-1_per_GPa": 0.3, "kinetic_energy_and_motion": "As 61%, Se 39%; stretches As–Se"}, {"frequency_cm-1": 253, "symmetry": "Bu", "allowed_in": "infrared", "gruneisen_parameter": 0.1, "slope_cm-1_per_GPa": 1.5, "kinetic_energy_and_motion": "Se 53%, As 47%; stretches As–Se"}, {"frequency_cm-1": 273, "symmetry": "Bu", "allowed_in": "infrared", "gruneisen_parameter": 0.02, "slope_cm-1_per_GPa": 0.3, "kinetic_energy_and_motion": "As 56%, Se 44%; stretches As–Se"}, {"frequency_cm-1": 274, "symmetry": "Ag", "allowed_in": "Raman", "gruneisen_parameter": 0.02, "slope_cm-1_per_GPa": 0.3, "kinetic_energy_and_motion": "As 57%, Se 43%; stretches As–Se"}, {"frequency_cm-1": 277, "symmetry": "Au", "allowed_in": "infrared", "gruneisen_parameter": -0.1, "slope_cm-1_per_GPa": -1.6, "kinetic_energy_and_motion": "As 57%, Se 43%; stretches As–Se"}, {"frequency_cm-1": 282, "symmetry": "Bg", "allowed_in": "Raman", "gruneisen_parameter": -0.05, "slope_cm-1_per_GPa": -0.8, "kinetic_energy_and_motion": "As 57%, Se 43%; stretches As–Se"}], "bulk_modulus_GPa": 16, "percent_change_of_axes_for_1_percent_of_volume": {"a": 0.55, "b": 0.46, "c": 0.05}}, "measured": ["Measured on As2Se3 (amorphous): bulk modulus 14.37 GPa (298 K, adiabatic).", "Measured on As2Se3 (amorphous): bulk modulus 14 GPa.", "Measured on As2Se3 (amorphous): bulk modulus 14 GPa (adiabatic)."], "structure": {"cell": {"a": 4.327, "b": 10.001, "c": 12.799, "beta": 109.23}, "sites": [["As", "4e", 0.1074, 0.1756, 0.4892], ["As", "4e", 0.374, 0.1972, 0.7646], ["Se", "4e", 0.1291, 0.6195, 0.5972], ["Se", "4e", 0.3164, 0.0914, 0.3468], ["Se", "4e", 0.4409, 0.7022, 0.3782]], "relaxed_in": "r²SCAN+rVV10", "starting_structure": "a measured one from the Crystallography Open Database"}, "ground_state": {"method": "r²SCAN+rVV10", "program": "dft", "energy_above_hull_meV_per_atom": 0, "magnetic_order": "none"}, "notes_on_the_results": {"notes": ["A separate calculation of its harmonic spectrum, by frozen waves, found no imaginary mode at its own wavevectors."]}, "run_times": {"this_property": ["r²SCAN+rVV10 relaxation in a fixed cell, 7 runs (20 atoms, 84 k-points): from 39 s (3 steps) to 78 s (6 steps) on 16 vCPUs (AMD EPYC), summing to 6.5 min.", "r²SCAN+rVV10 finite-difference Γ-point phonons with their ground state, 3 runs (20 atoms, 45 k-points): 7.3 to 7.9 min each on 16 vCPUs (AMD EPYC), summing to 23 min.", "Together these used 7.8 vCPU-hours."]}}